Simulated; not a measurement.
{"formula": "NbCo3In2", "space_group": "P4/mmm", "property": "magnetocrystalline anisotropy and orbital moments", "method": {"name": "r²SCAN with spin–orbit coupling, in the projected form, by second variation, summed by tetrahedra", "program": "dft", "known_error": "On 20 ferromagnetic metals in our tests, given their measured structures and orders, it had the measured easy direction for 16 and the anisotropy constant within a factor of two for 10, but another order can reverse its sign. r²SCAN has no unique form for spins that can tilt. On 60 random magnets with small cells, in the DFT code but with smearing, older PAW data and coarser k-meshes, the spin–orbit part in its multicollinear form, which we trust less, differed from the projected form's by a median of 21%, and had the other sign for 6. In the projected form, second variation came within 10% of self-consistent runs for 56 of the 58 of those that had both."}, "notes": ["The anisotropy is for 0 K, and includes the dipolar energy. We haven't tested the orbital moments against measurements.", "The remaining notes are on the crystal's structure and ground state.", "r²SCAN puts the magnetic metals Cr, Fe and Co too low in energy beside many of their compounds, so one that has been made can seem unstable, most of all where that element is among its competing phases.", "r²SCAN can give a metal moments that are too large, or that the real one lacks, and can choose the wrong order."], "values": {"anisotropy_constant_MJ_per_m3": 0.16, "anisotropy_energy_meV_per_magnetic_atom": 0.03, "easy_axis": "c", "direction_is_clear_of_the_k_point_error": true, "orbital_moments_μB": {"spins along c": {"Co1": 0.084, "Co2": 0.07}, "spins along a": {"Co1": 0.081, "Co2": 0.067}}}, "structure": {"cell": {"a": 3.108, "c": 9.405}, "sites": [["Nb", "1a", 0, 0, 0], ["Co", "1d", 0.5, 0.5, 0.5], ["Co", "2h", 0.5, 0.5, 0.1529], ["In", "2g", 0, 0, 0.329]], "relaxed_in": "r²SCAN", "starting_structure": "a guess, made by putting other elements into a known structure and scaling its cell"}, "ground_state": {"method": "r²SCAN", "program": "dft", "energy_above_hull_meV_per_atom": 116, "magnetic_order": "antiferromagnetic", "kind_of_order_is_decided_in_this_method": false}, "notes_on_the_results": {"notes": ["In the calculated order, spins are opposed in all of the Co2–Co2 pairs at 2.88 Å and in all of the Co1–Co1 pairs at 3.11 Å. An element's sites are numbered as they come in the structure. The real crystal's pattern can be another.", "Spin–orbit coupling is added to the collinear state by second variation. In r²SCAN the spin moments within atomic spheres are Co1 ±1.44, Co2 ±1.51 μB.", "The easy axis is c. Spins at right angles to it, along a, cost 0.0296 meV per magnetic atom more, so K = 0.156 MJ/m³, to within about 0.026 from the k-points and how they are summed.", "In meV per magnetic atom, the energy along a less that along c is made of +0.0250 from spin–orbit coupling in second variation with smearing, −0.0019 from removing the smearing and +0.0065 from the dipolar fields between the atoms (without a sample's shape). Half the change in each element's spin–orbit energy is Nb −0.0160, Co +0.0265, In +0.0123. That splits what two elements cause together equally between them, and would add up to the first part if second order were exact.", "Orbital moments are means over a site's atoms, projected on orthogonalised (Löwdin) atomic orbitals, in second variation, and positive where parallel to the atom's spin.", "The dipolar part is summed over the spin density of the run without spin–orbit coupling. It leaves out each atom's field on itself, taking an atom to be all the points that lie nearest to it. With touching spheres as the atoms, it would be +0.0053 meV per magnetic atom, in place of +0.0065.", "In its projected form, r²SCAN sees the spin density only along the direction that is being tested, so a tilt of the spins away from that direction has no exchange field.", "The finest k-mesh has 1,944 points. The directions' energies are summed on it by tetrahedra, which have no smearing but converge more slowly with the k-mesh. The density, the spin and orbital moments and the elements' shares have a Gaussian smearing of 0.1 eV. The PAW data and the cutoff, of 561 eV, are the defaults of the DFT code."]}, "run_times": {"this_property": ["r²SCAN single point (12 atoms, 243 k-points, spin-polarised): 38 s on 4 vCPUs (Intel Xeon).", "NumPy and SciPy, dipolar sum over the spin density: 10 s on 4 vCPUs (Intel Xeon).", "r²SCAN single point with force-theorem magnetic anisotropy, continued from the converged state (12 atoms, 243 k-points, 1,944-point k-mesh for the non-self-consistent bands, spin-polarised): 5.4 min on 4 vCPUs (Intel Xeon).", "Together these used 25 vCPU-minutes."]}}